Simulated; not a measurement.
{"formula": "C16H17IO3", "space_group": "P-1", "property": "spin–orbit splittings at the band edges", "method": {"name": "r²SCAN with spin–orbit coupling", "program": "dft", "known_error": "In our tests on 11 semiconductors with no atom heavier than tellurium, r²SCAN's split-off energies were typically 5% under the measured ones (in Carrier and Wei, arXiv:cond-mat/0403409), while its gaps are usually too narrow, and its spin splittings have had only one test against measurement (Sakano et al., arXiv:1205.3005)."}, "notes": ["The bands, and so the gap, were made self-consistent with spin–orbit coupling, with no atom moved.", "The crystal has an inversion, which with time reversal keeps every level twofold, so no band's spins are split.", "Coordinates of k are in the reciprocal axes of the conventional cell.", "The remaining notes are on the crystal's structure and ground state.", "In a crystal of molecules, the gap in r²SCAN+rVV10 was typically 35 to 45% narrower than by G₀W₀ in our tests."], "values": {"r²SCAN_gap_without_the_coupling_eV": 3.24, "r²SCAN_gap_with_the_coupling_eV": 3.24, "valence_top_at": "zone-boundary point k = (0.5, 0, 0)", "conduction_bottom_at": "zone-boundary point k = (0.5, 0, 0)", "valence_spin_splitting_meV": 0, "valence_spin_splitting_coefficient_α_eV_Å": 0, "conduction_spin_splitting_meV": 0, "conduction_spin_splitting_coefficient_α_eV_Å": 0}, "structure": {"cell": {"a": 7.533, "b": 10.038, "c": 10.569, "alpha": 78.79, "beta": 74.4, "gamma": 69.23}, "sites": [["C", "2i", 0.0021, 0.1463, 0.3625], ["C", "2i", 0.0173, 0.2372, 0.4544], ["C", "2i", 0.0304, 0.4233, 0.2529], ["C", "2i", 0.0865, 0.7767, 0.7338], ["C", "2i", 0.1246, 0.3314, 0.8148], ["C", "2i", 0.1272, 0.3347, 0.3685], ["C", "2i", 0.1532, 0.6171, 0.7352], ["C", "2i", 0.1945, 0.6651, 0.4858], ["C", "2i", 0.2917, 0.5792, 0.6008], ["C", "2i", 0.2882, 0.7814, 0.2573], ["C", "2i", 0.2989, 0.7602, 0.3901], ["C", "2i", 0.3207, 0.4266, 0.087], ["C", "2i", 0.3641, 0.8798, 0.1685], ["C", "2i", 0.3945, 0.8361, 0.4304], ["C", "2i", 0.4511, 0.959, 0.2108], ["C", "2i", 0.469, 0.9351, 0.3415], ["H", "2i", 0.0746, 0.3577, 0.9167], ["H", "2i", 0.0602, 0.0307, 0.3756], ["H", "2i", 0.0931, 0.1751, 0.5322], ["H", "2i", 0.1103, 0.2283, 0.8104], ["H", "2i", 0.178, 0.5917, 0.4293], ["H", "2i", 0.2217, 0.5609, 0.8177], ["H", "2i", 0.2172, 0.7211, 0.2249], ["H", "2i", 0.2775, 0.3244, 0.7787], ["H", "2i", 0.2848, 0.5434, 0.0699], ["H", "2i", 0.3289, 0.4648, 0.5952], ["H", "2i", 0.353, 0.8958, 0.0661], ["H", "2i", 0.4259, 0.6001, 0.5961], ["H", "2i", 0.3976, 0.3808, -0.0057], ["H", "2i", 0.4133, 0.384, 0.1588], ["H", "2i", 0.4116, 0.8178, 0.5314], ["H", "2i", 0.4588, 0.0058, 0.6257], ["H", "2i", 0.4948, 0.9614, 0.8573], ["O", "2i", 0.0069, 0.4338, 0.7307], ["O", "2i", 0.1489, 0.3859, 0.1284], ["O", "2i", 0.2747, 0.3437, 0.3861], ["I", "2i", 0.1349, 0.8712, 0.8748]], "relaxed_in": "r²SCAN+rVV10", "starting_structure": "a measured one from the Crystallography Open Database"}, "ground_state": {"method": "r²SCAN+rVV10", "program": "dft", "energy_above_hull_meV_per_atom": 228, "magnetic_order": "none"}, "notes_on_the_results": {"notes": ["Without the coupling, neither edge is a threefold level that lies clear of the other bands, so no split-off energy is given."]}, "run_times": {"this_property": ["r²SCAN single point, 2 runs (74 atoms): 7 s (12 k-points) and 15 s (60 k-points) on 16 vCPUs (AMD EPYC).", "r²SCAN single point with band energies, 3 runs (74 atoms, 12 k-points): from 9 s (bands at 15 k-points) to 28 s (bands at 96 k-points) on 16 vCPUs (AMD EPYC), summing to 51 s.", "r²SCAN+SOC single point with band energies (74 atoms, 12 k-points, with a search for the band edges over many further k-points): 21 s on 16 vCPUs (AMD EPYC).", "Together these used 25 vCPU-minutes."]}}